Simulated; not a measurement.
{"material": "Pnma PdGe(111) on Pm-3m YPd₃(110)", "family": "joints between two conductors", "design": {"substrate": "YPd3", "film": "PdGe", "fit": 1}, "method": "One abrupt interface between two stoichiometric slabs in vacuum, at 0 K, with the film strained to the substrate. Indices are on the axes of each space group's standard setting. Each crystal was relaxed beforehand in r²SCAN+rVV10 in VASP. The learned potential PET-MAD ranked its faces and endings, and with D3 chose the arrangement, and but for magnetic metals and some other magnets set the film's thinning and inner displacements and each slab's far face, which DFT holds as they are. r²SCAN+rVV10 in our DFT code (PAW, 480 eV, dipole correction) relaxed up to 6 Å on each side of the interface, and the same atoms of each slab alone, for up to three pairs of endings. The values are those of the pair with the highest work of separation less the cost of its two cuts, which is the potential's less what the bare slabs gain in DFT.", "check_against_measurements": {"summary": "The works were compared with published values for 30 pairs. The 6 pairs of solid elements, whose values rest on estimated surface energies, were 0.27 J/m² off (root mean square), but the 24 of a metal on a carbide, nitride or boride, mostly measured as liquid drops and then raised by 28% (the median by which the solid metals' calculated surface energies exceed their liquids' measured surface tensions), were 1.3 J/m² too high on average, and their differences hardly beat predicting none (1.15 against 1.26 J/m²). The work functions of 41 faces, nearly all of elements, were 0.31 eV off, and 0.11 eV too low on average. Works between other compounds, and the distance, are unchecked. About a fifth of the library was added after this comparison: most of its magnets, ordered alloys and semimetals, every crystal of over 24 atoms, and those with Pr, Nd or a noble gas.", "properties": {"work of separation": {"bar": "missed, with an error in a change of 1.18 J/m², against a bar of 0.45 and 1.44 for predicting no change", "least_change_taken_as_resolved": "1.45 J/m²"}, "contact potential": {"bar": "missed, with an error in a change of 0.41 eV, against a bar of 0.30 and 0.82 for predicting no change", "least_change_taken_as_resolved": "0.45 eV"}}}, "warnings": ["Nothing tests how far the two crystals would react in time, or whether this interface could be grown. Other faces, endings or oxygen contents can give very different values."], "caution": "Some of these results are doubtful; see the notes after them.", "substrate": {"formula": "YPd3", "space_group": "Pm-3m", "lattice_lengths_A": [4.083, 4.083, 4.083], "face": "(110)", "cells_in_the_ending": 1, "outer_planes_before_relaxing": "Pd₂, YPd at 1.4 Å, Pd₂ at 2.9 Å", "on_the_relaxed_bare_face": "each element's outermost atom lies at a depth of 0.0 Å for Pd and 1.2 Å for Y", "bare_work_function_eV": 4.47}, "film": {"formula": "PdGe", "space_group": "Pnma", "lattice_lengths_A": [5.766, 3.518, 6.301], "face": "(111)", "cells_in_the_ending": 1, "outer_planes_before_relaxing": "PdGe, PdGe₂ at 0.4 Å, Ge at 0.8 Å, Pd₂ at 1.7 Å", "on_the_relaxed_bare_face": "each element's outermost atom lies at a depth of 0.0 Å for Ge and 0.4 Å for Pd", "note": "The lattice lengths are the unstrained crystal's, and the bare levels the strained film's.", "bare_work_function_eV": 4.7}, "fit": "2 cells of PdGe(111) on 4 of YPd₃(110), with [01-1] along [1-11], in 94.3 Å² and 144 atoms; the film is strained by +4.5% and −4.2% in the plane and +0.2% along its normal", "values": {"work_of_separation_J_per_m2": 3.12, "shortest_distance_across_A": 2.34, "contact_potential_eV": 0.23}, "standard_errors": {"work_of_separation_J_per_m2": 0.08, "contact_potential_eV": 0.03, "shortest_distance_across_A": 0.02}, "definitions": {"work_of_separation_J_per_m2": "The energy to part the interface into two relaxed slabs, with the film still strained.", "shortest_distance_across_A": "The shortest distance between an atom of the substrate and one of the film.", "contact_potential_eV": "The film's work function less the substrate's, on the bare faces that join.", "standard_errors": "Rough allowances for tied endings, a field in a slab, charge in r²SCAN's bands or a semimetal's gap on the k-mesh. They aren't statistical, and leave out the method's own error."}, "search": ["the learned potential PET-MAD, with D3's dispersion, relaxed 96 placings of 9 pairs of endings, and has a work of separation of 3.31 J/m² for this one", "YPd₃ ends, before relaxing and in one cell of its face, in Pd₂, YPd at 1.4 Å, Pd₂ at 2.9 Å", "PdGe ends, before relaxing and in one cell of its face, in PdGe, PdGe₂ at 0.4 Å, Ge at 0.8 Å, Pd₂ at 1.7 Å"], "other_endings": ["in the same DFT with PdGe ending in Pd, PdGe at 0.9 Å, PdGe₂ at 1.3 Å, Ge at 1.6 Å (the cut goes through a plane of Pd₂, and leaves it partly filled, with Pd), which ranks 0.12 J/m² behind: contact potential +0.29 eV and work of separation 2.95 J/m², with a bare work function of 4.76 eV for PdGe and Ge–Pd nearest across (its joined cell's furthest atom, of Pd, moved 1.54 Å; less sure, for a rearranged joined cell)", "in the same DFT with PdGe ending in Pd, Pd at 0.3 Å, PdGe at 1.2 Å, PdGe₂ at 1.6 Å, which ranks 0.16 J/m² behind: contact potential +0.11 eV and work of separation 2.96 J/m², with a bare work function of 4.58 eV for PdGe and Ge–Pd nearest across (its joined cell's furthest atom, of Ge, moved 2.02 Å; less sure, for a rearranged joined cell and the start of a reaction or of mixing)", "another pair of endings ties with the first, in this ranking or in the potential's alone, so its values could have come first"], "bonding": "shortest distance across 2.34 Å (Ge–Pd, the film's atom first); contacts within 1.17 times their covalent radii and 0.7 Å of both atoms' shortest: Ge–Pd 25.4 per nm² at 2.34–2.94 Å, Pd–Pd 11.7 per nm² at 2.64–3.08 Å, Pd–Y 2.1 per nm² at 3.28–3.29 Å", "structure": {"cell_A": [[4.083, 5.774, 0.0], [-12.249, 5.774, 0.0], [0.0, 0.0, 38.4]], "symbols": "Y Pd Pd Pd Y Pd Pd Pd Y Pd Pd Pd Y Pd Pd Pd Y Pd Pd Pd Y Pd Pd Pd Y Pd Pd Pd Y Pd Pd Pd Y Pd Pd Pd Y Pd Pd Pd Y Pd Pd Pd Y Pd Pd Pd Y Pd Pd Pd Y Pd Pd Pd Y Pd Pd Pd Y Pd Pd Pd Pd Pd Ge Pd Ge Ge Pd Ge Pd Pd Ge Pd Ge Ge Pd Ge Pd Pd Ge Pd Ge Ge Pd Ge Pd Pd Ge Pd Ge Ge Pd Ge Pd Pd Ge Pd Ge Ge Pd Ge Pd Pd Ge Pd Ge Ge Pd Ge Pd Pd Ge Pd Ge Ge Pd Ge Pd Pd Ge Pd Ge Ge Pd Ge Pd Pd Ge Pd Ge Ge Pd Ge Pd Pd Ge Pd Ge Ge Pd Ge", "substrate_atoms": 64, "positions_from_the_learned_potential_A": [[-8.17, 5.78, 7.38], [-8.16, 8.66, 7.43], [-6.12, 7.2, 8.69], [-6.12, 10.12, 8.69], [-8.17, 8.66, 10.21], [-8.16, 5.78, 10.16], [-6.12, 10.11, 11.63], [-6.12, 7.22, 11.63], [-8.19, 5.77, 13.06], [-8.17, 8.67, 13.1], [-6.14, 7.22, 14.45], [-6.13, 10.09, 14.55], [-8.13, 8.67, 16.02], [-8.25, 5.75, 15.94], [-6.13, 10.31, 17.56], [-6.11, 6.91, 17.15], [-4.08, 5.78, 7.38], [-4.08, 8.66, 7.43], [-2.04, 7.2, 8.69], [-6.12, 4.35, 8.69], [-4.08, 8.66, 10.21], [-4.08, 5.78, 10.16], [-6.12, 4.33, 11.63], [-2.04, 7.22, 11.63], [-4.08, 5.77, 13.05], [-4.09, 8.66, 13.09], [-2.06, 7.21, 14.53], [-6.15, 4.31, 14.46], [-4.11, 8.62, 15.98], [-4.03, 5.71, 15.93], [-6.12, 4.28, 17.23], [-2.04, 7.14, 17.54], [0.0, 0.01, 7.38], [0.0, 2.89, 7.43], [-10.21, 7.2, 8.69], [2.04, 4.35, 8.69], [-0.0, 2.89, 10.21], [0.0, 0.0, 10.16], [2.04, 4.33, 11.63], [-10.21, 7.22, 11.63], [-12.22, 5.77, 13.11], [0.02, 2.89, 13.07], [-10.19, 7.24, 14.55], [2.07, 4.34, 14.5], [0.04, 2.92, 15.92], [-12.18, 5.79, 16.05], [2.06, 4.46, 17.27], [-10.24, 7.34, 17.6], [0.0, 5.78, 7.38], [-4.08, 2.89, 7.43], [-2.04, 1.43, 8.69], [-2.04, 4.35, 8.69], [-4.08, 2.89, 10.21], [0.0, 5.78, 10.16], [-2.04, 4.33, 11.63], [-2.04, 1.44, 11.63], [-0.0, 5.77, 13.08], [-4.09, 2.89, 13.06], [-2.03, 1.45, 14.43], [-2.03, 4.31, 14.51], [-4.1, 2.86, 15.9], [-0.03, 5.8, 16.03], [-2.09, 4.37, 17.42], [-2.01, 1.48, 17.12], [-2.58, 5.77, 31.02], [-4.48, 3.57, 30.77], [-6.32, 5.16, 30.45], [-2.48, 1.31, 29.95], [-3.82, 7.58, 30.05], [-0.92, 7.15, 29.94], [-0.14, 4.74, 29.66], [-2.45, 3.86, 29.5], [-4.55, 5.44, 28.61], [-6.32, 3.17, 28.44], [-2.16, 1.77, 27.58], [-0.4, 6.69, 27.4], [0.36, 4.26, 27.26], [-2.95, 6.86, 27.24], [-2.19, 4.42, 27.04], [-4.49, 3.52, 26.84], [-6.43, 5.04, 26.03], [-4.19, 8.55, 25.74], [-0.11, 7.14, 24.95], [-2.4, 6.25, 24.71], [-1.64, 3.8, 24.59], [-4.95, 6.46, 24.47], [-4.2, 4.01, 24.35], [-6.49, 3.13, 24.11], [-2.39, 1.74, 23.32], [-0.19, 5.26, 23.12], [-2.16, 6.72, 22.2], [-4.44, 5.88, 22.03], [-3.59, 3.51, 21.88], [-0.82, 3.16, 21.69], [-6.17, 3.57, 21.65], [-4.42, 8.4, 21.41], [-0.21, 7.1, 20.77], [-2.06, 4.9, 20.29], [-3.91, 5.89, 18.52], [-6.07, 5.68, 19.66], [-5.5, 3.03, 19.23], [-2.85, 2.72, 19.11], [2.13, 6.07, 19.45], [-0.1, 5.31, 18.59], [-8.7, 8.66, 31.02], [-10.6, 6.46, 30.77], [-0.2, 2.27, 30.45], [-8.61, 4.2, 29.95], [2.31, 4.69, 30.05], [-7.05, 10.04, 29.94], [-6.27, 7.63, 29.66], [-8.57, 6.75, 29.5], [1.58, 2.55, 28.61], [-0.2, 0.28, 28.44], [-8.28, 4.66, 27.58], [-6.53, 9.57, 27.4], [-5.76, 7.15, 27.26], [-9.08, 9.75, 27.24], [-8.32, 7.31, 27.04], [-10.61, 6.41, 26.84], [-0.3, 2.15, 26.03], [1.93, 5.66, 25.74], [-6.24, 10.02, 24.95], [-8.53, 9.14, 24.71], [-7.77, 6.69, 24.59], [1.17, 3.58, 24.47], [-10.32, 6.9, 24.35], [-0.36, 0.24, 24.11], [-8.51, 4.57, 23.32], [-6.24, 8.15, 23.08], [-8.24, 9.64, 22.26], [1.71, 2.95, 21.99], [-9.75, 6.33, 21.86], [-6.98, 6.02, 21.92], [-0.07, 0.72, 21.64], [1.72, 5.51, 21.68], [-6.45, 10.11, 20.71], [-8.17, 7.73, 20.45], [2.23, 3.31, 19.43], [-0.21, 2.63, 19.25], [-11.81, 5.88, 18.98], [-8.26, 5.97, 18.45], [-3.93, 9.31, 19.16], [-6.22, 8.32, 19.03]], "relaxed_positions_A": [[-8.17, 5.78, 7.38], [-8.16, 8.66, 7.43], [-6.12, 7.2, 8.69], [-6.12, 10.12, 8.69], [-8.17, 8.66, 10.21], [-8.16, 5.78, 10.16], [-6.12, 10.11, 11.63], [-6.12, 7.22, 11.63], [-8.17, 5.78, 13.03], [-8.17, 8.66, 13.11], [-6.13, 7.22, 14.48], [-6.13, 10.1, 14.55], [-8.14, 8.67, 15.99], [-8.24, 5.77, 15.93], [-6.1, 10.26, 17.55], [-6.09, 6.92, 17.19], [-4.08, 5.78, 7.38], [-4.08, 8.66, 7.43], [-2.04, 7.2, 8.69], [-6.12, 4.35, 8.69], [-4.08, 8.66, 10.21], [-4.08, 5.78, 10.16], [-6.12, 4.33, 11.63], [-2.04, 7.22, 11.63], [-4.08, 5.76, 13.03], [-4.08, 8.66, 13.09], [-2.05, 7.19, 14.53], [-6.15, 4.33, 14.49], [-4.09, 8.61, 15.95], [-4.01, 5.71, 15.94], [-6.12, 4.27, 17.26], [-2.01, 7.13, 17.59], [0.0, 0.01, 7.38], [0.0, 2.89, 7.43], [-10.21, 7.2, 8.69], [2.04, 4.35, 8.69], [-0.0, 2.89, 10.21], [0.0, 0.0, 10.16], [2.04, 4.33, 11.63], [-10.21, 7.22, 11.63], [-12.23, 5.77, 13.07], [0.03, 2.89, 13.08], [-10.19, 7.22, 14.55], [2.07, 4.35, 14.53], [0.04, 2.9, 15.92], [-12.16, 5.78, 16.06], [2.04, 4.46, 17.34], [-10.17, 7.35, 17.67], [0.0, 5.78, 7.38], [-4.08, 2.89, 7.43], [-2.04, 1.43, 8.69], [-2.04, 4.35, 8.69], [-4.08, 2.89, 10.21], [0.0, 5.78, 10.16], [-2.04, 4.33, 11.63], [-2.04, 1.44, 11.63], [0.01, 5.77, 13.05], [-4.09, 2.88, 13.07], [-2.02, 1.45, 14.44], [-2.02, 4.32, 14.52], [-4.1, 2.85, 15.87], [-0.03, 5.78, 16.02], [-2.08, 4.34, 17.43], [-2.02, 1.46, 17.14], [-2.59, 5.78, 31.07], [-4.49, 3.58, 30.81], [-6.34, 5.16, 30.49], [-2.5, 1.32, 29.99], [-3.83, 7.58, 30.1], [-0.94, 7.16, 29.98], [-0.16, 4.75, 29.71], [-2.46, 3.87, 29.55], [-4.56, 5.45, 28.65], [-6.34, 3.17, 28.48], [-2.17, 1.78, 27.63], [-0.42, 6.69, 27.44], [0.35, 4.27, 27.3], [-2.97, 6.87, 27.28], [-2.21, 4.43, 27.08], [-4.5, 3.52, 26.89], [-6.44, 5.04, 26.08], [-4.21, 8.56, 25.79], [-0.13, 7.14, 24.99], [-2.42, 6.26, 24.75], [-1.66, 3.81, 24.63], [-4.97, 6.47, 24.52], [-4.21, 4.02, 24.4], [-6.5, 3.14, 24.16], [-2.4, 1.76, 23.36], [-0.21, 5.27, 23.16], [-2.19, 6.74, 22.2], [-4.49, 5.9, 22.05], [-3.61, 3.54, 21.9], [-0.82, 3.17, 21.69], [-6.2, 3.62, 21.71], [-4.44, 8.45, 21.44], [-0.25, 7.15, 20.78], [-2.04, 4.92, 20.29], [-3.91, 5.91, 18.54], [-6.08, 5.7, 19.7], [-5.55, 3.05, 19.29], [-2.84, 2.73, 19.15], [2.08, 6.11, 19.52], [-0.14, 5.43, 18.58], [-8.72, 8.66, 31.07], [-10.62, 6.46, 30.81], [-0.21, 2.28, 30.49], [-8.62, 4.2, 29.99], [2.29, 4.7, 30.1], [-7.06, 10.05, 29.98], [-6.28, 7.63, 29.71], [-8.59, 6.75, 29.55], [1.56, 2.56, 28.65], [-0.21, 0.29, 28.48], [-8.29, 4.67, 27.63], [-6.54, 9.58, 27.44], [-5.78, 7.16, 27.3], [-9.09, 9.76, 27.28], [-8.33, 7.32, 27.08], [-10.62, 6.41, 26.89], [-0.32, 2.15, 26.08], [1.92, 5.67, 25.79], [-6.25, 10.03, 24.99], [-8.54, 9.15, 24.75], [-7.78, 6.69, 24.63], [1.16, 3.58, 24.52], [-10.33, 6.91, 24.4], [-0.38, 0.25, 24.16], [-8.53, 4.59, 23.37], [-6.25, 8.17, 23.14], [-8.24, 9.62, 22.25], [1.69, 2.95, 22.05], [-9.8, 6.3, 21.86], [-7.02, 6.05, 21.95], [-0.09, 0.76, 21.7], [1.72, 5.51, 21.76], [-6.62, 10.2, 20.54], [-8.23, 7.7, 20.43], [2.18, 3.34, 19.49], [-0.22, 2.63, 19.18], [-11.97, 5.86, 18.7], [-8.25, 5.91, 18.44], [-3.95, 9.27, 19.16], [-6.24, 8.32, 19.06]], "largest_force_eV_per_A": 0.017}, "notes_on_the_results": {"warnings": ["The crystals have begun to react or mix, and the values include that. These atoms have lost at least half of their shortest bonds to their own crystal, and are bonded to the other: 1 Ge of PdGe (from Pd to Pd)."]}, "run_times": ["structure search with the learned potential PET-MAD and D3 (144 atoms): 593 s on 16 vCPUs (AMD EPYC).", "r²SCAN+rVV10 relaxation of a slab in our DFT code, 7 runs (64 to 144 atoms): 75 to 1,030 s each on 16 vCPUs (AMD EPYC, Intel Xeon).", "r²SCAN+rVV10 single point of a slab in our DFT code, 3 runs (144 atoms): 283 to 398 s each on 60 vCPUs (AMD EPYC, Intel Xeon).", "r²SCAN+rVV10 single point of a slab in our DFT code, 4 runs (64 to 80 atoms): 162 to 241 s each on 16 vCPUs (AMD EPYC)."]}